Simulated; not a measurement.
{"formula": "TiNb2Se6", "space_group": "C2/m", "property": "relaxed structure and formation energy", "method": {"name": "r²SCAN+rVV10", "program": "dft", "known_error": "On layered crystals in our tests, it missed measured formation enthalpies by 0.08 eV per atom and volumes by 1.9% on average. Its competing phases and elements may have used any of our builds. Put on one zero, their energies agreed within 0.13 meV per atom in nine of ten, but about one magnetic run in fifty ended in another state."}, "notes": ["A learned potential took the relaxation's first steps, and DFT finished it. No distortion of lower symmetry was looked for, except any that an order of spins or orbitals brings, so the crystal may be unstable against one.", "The hull is built from a list of measured and predicted phases of these elements, in the same method. Most of those were relaxed by a learned potential and then loosely by DFT, which in a few left the potential's cell as it was.", "In our tests the cohesive energies of 22 transition metals missed by 0.4 eV per atom on average, and a compound carries its elements' errors in proportion.", "The states at the Fermi level are averaged over about 0.1 eV.", "A label such as Se1 counts that element's sites, in the structure's order.", "The formation energy is relative to ω-Ti (lower in r²SCAN+rVV10 than its usual form), bcc Nb and trigonal Se.", "Our list of phases has no other structure of this formula, so none was compared."], "structure": {"cell": {"a": 13.815, "b": 3.501, "c": 8.689, "beta": 109.46}, "sites": [["Ti", "2a", 0, 0, 0], ["Nb", "4i", 0.3305, 0, 0.6631], ["Se", "4i", 0.0249, 0, 0.3058], ["Se", "4i", 0.3122, 0, 0.3563], ["Se", "4i", 0.3615, 0, 0.9755]], "relaxed_in": "r²SCAN+rVV10", "before_relaxation": {"source": "a calculated one from the Alexandria database", "space_group": "C2/m", "cell": {"a": 14.451, "b": 3.494, "c": 8.99, "beta": 112.58}, "sites": [["Ti", "2a", 0, 0, 0], ["Nb", "4i", 0.3305, 0, 0.6622], ["Se", "4i", 0.0271, 0, 0.3006], ["Se", "4i", 0.3092, 0, 0.36], ["Se", "4i", 0.3645, 0, 0.9712]]}}, "values": {"formation_energy_eV_per_atom": -1.072, "energy_above_hull_meV_per_atom": 35, "cohesive_energy_eV_per_atom": 4.92, "band_gap_eV": 0.0, "states_at_fermi_level_per_eV_per_atom": 0.56, "unenhanced_sommerfeld_coefficient_mJ_per_K2_per_mol_of_atoms": 1.33, "density_g_per_cm3": 5.93, "volume_Å3_per_atom": 22.01, "magnetic_order": "none", "dimensions_of_bonding": 2, "is_polar": false, "nearest_neighbours_Å": {"Ti–Se": 2.55, "Nb–Se": 2.59}, "neighbours": {"Ti": "6 Se (4 at 2.55 and 2 at 2.56 Å) [TiSe₆ octahedron, angles 86 to 94°]", "Nb": "6 Se (1 at 2.59 and 5 at 2.60 Å) and 4 Nb (2 at 3.44 and 2 at 3.50 Å) [NbSe₆ octahedron, angles 85 to 97°]", "Se1": "1 Ti at 2.56 Å and 2 Nb at 2.60 Å", "Se2": "3 Nb (1 at 2.59 and 2 at 2.60 Å)", "Se3": "2 Ti at 2.55 Å and 1 Nb at 2.60 Å"}, "shortest_distances_of_other_pairs_Å": {"Ti–Ti": 3.5, "Ti–Nb": 3.54}, "lowest_mixture_of_other_formulas": [{"formula": "NbSe2", "space_group": "P6_3/mmc", "share_of_atoms": 0.667, "formation_energy_eV_per_atom": -1.009, "structure_is_from": "the Materials Project"}, {"formula": "TiSe2", "space_group": "P-3m1", "share_of_atoms": 0.333, "formation_energy_eV_per_atom": -1.304, "structure_is_from": "the Materials Project"}], "energy_above_that_mixture_meV_per_atom": 35}, "notes_on_the_results": {"notes": ["Through its 6 Se, Ti shares edges with 2 Ti and 4 Nb. Through its 6 Se, Nb shares edges with 2 Ti and 4 Nb.", "The strongest bonds, judged by their lengths, form layers, and the shortest contact between those is Se–Se at 3.57 Å.", "No lower state came from starting with parallel or opposed spins. The first, coarse run had moments, which died in the relaxation."]}, "run_times": {"relaxation_and_ground_state": ["The learned potential PET-MAD, first guess at the structure, which DFT may not use (9 atoms): 11 s on 4 vCPUs (AMD EPYC).", "r²SCAN+rVV10 single point, 5 runs (9 atoms): from 14 s (180 k-points, light settings) to 23 s (60 k-points, spin-polarised) on 4 vCPUs (AMD EPYC), summing to 82 s.", "r²SCAN+rVV10 single point, 8 runs (spin-polarised, light settings): from 9 s (9 atoms, 180 k-points) to 31 s (18 atoms, 90 k-points) on 16 vCPUs (AMD EPYC), summing to 2.4 min.", "r²SCAN+rVV10 relaxation, 3 runs (9 atoms): from 17 s (480 k-points, 4 steps) to 50 s (225 k-points, spin-polarised, 9 steps) on 16 vCPUs (AMD EPYC), summing to 1.8 min.", "r²SCAN+rVV10 single point with band energies (9 atoms, 288 k-points, bands at 320 k-points): 15 s on 16 vCPUs (AMD EPYC).", "Together these used 77 vCPU-minutes."]}}